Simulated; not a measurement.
{"formula": "Ga2SbP", "space_group": "I-42d", "property": "point defect", "of": {"defect": "interstitial P"}, "method": {"name": "r²SCAN supercell at one k-point, searched from several starting structures in PBEsol, corrected for its size, and set against HSE06's band edges", "program": "VASP 6.6.1, with our DFT code for the band edges and the permittivity, and pydefect 0.10.1 for the correction"}, "notes": ["The remaining notes are on the crystal's structure and ground state.", "The gap in r²SCAN is typically 20 to 30% too narrow, by our tests.", "With spin–orbit coupling a gap in r²SCAN is usually too narrow, so it needn't be nearer the real one than the gap without."], "caution": "Some of these results are doubtful; see the notes after them.", "values": {"host_band_gap_eV": 1.6, "stable_charges": [1, 0, -1], "transition_levels": [{"charges": "+1/0", "above_valence_band_eV": 0.51, "below_conduction_band_eV": 1.09}, {"charges": "0/-1", "above_valence_band_eV": 0.66, "below_conduction_band_eV": 0.94}], "formation_energy_with_fermi_level_at_valence_band_top_eV": {"+1": 2.69, "0": 3.19, "-1": 3.85}, "formation_energy_with_fermi_level_in_mid_gap_eV": 3.05, "growth_for_these_energies": {"favours_the_defect": "most", "chemical_potentials_from_elements_at_0_K_eV": {"P": -0.58}, "in_equilibrium_with": ["the phases into which the crystal would decompose, in its place", "elemental Sb", "solid GaP from the Materials Project", "solid GaSb from the Materials Project"]}, "opposite_growth": {"chemical_potentials_from_elements_at_0_K_eV": {"P": -1.05}, "in_equilibrium_with": ["the phases into which the crystal would decompose, in its place", "elemental Ga", "solid GaP from the Materials Project"], "adds_to_formation_energy_eV": 0.47}, "unpaired_electrons": {"+1": 0, "0": 1, "-1": 0}, "capture_of_a_carrier": {"charge_before": 0, "captures": "electron", "zero_phonon_line_eV": 0.94, "relaxation_energy_eV": 0.26, "mean_phonon_energy_meV": 25, "huang_rhys_factor": 10.3, "classical_barrier_to_nonradiative_capture_eV": 0.45, "emission_peak_if_radiative_eV": 0.68, "emission_width_at_300_K_eV": 0.28}}, "structure": {"cell": {"a": 5.795, "c": 11.494}, "sites": [["Ga", "8d", 0.2872, 0.25, 0.125], ["Sb", "4a", 0, 0, 0], ["P", "4b", 0, 0, 0.5]], "relaxed_in": "r²SCAN", "starting_structure": "a calculated one from the Alexandria database"}, "ground_state": {"method": "r²SCAN", "program": "our DFT code", "energy_above_hull_meV_per_atom": 37, "magnetic_order": "none"}, "notes_on_the_results": {"notes": ["Charges from +1 to −3 were calculated, in a supercell of 48 atoms whose images lie 10.8 Å apart. There, at one mean-value k-point, away from Γ, VASP relaxed 17 defect structures with PBEsol, and then, with r²SCAN, the best at each charge that the defect held. A relaxation stops, often at its first step in the second functional, once it is predicted to gain under 4 meV more in the first or 8 meV in the second, and that gain is counted. One that runs out of steps may have up to 50 meV left. The size correction (after Kumagai and Oba) uses a static permittivity of 14.0.", "Aligned by the mean electrostatic potential, HSE06's valence-band top lies 0.19 eV below r²SCAN's, and its conduction-band bottom 0.19 eV above r²SCAN's, whose gap is 1.21 eV with the supercell's settings. These values leave out spin–orbit coupling, which narrows the ground state's gap by 0.10 eV. Unless it is said below, a deep level stays put while those edges move, so its depth changes by that edge's shift.", "At a charge of −1, it has 1 P at 2.14 Å and 2 Ga at 2.29 Å, and one P atom has moved 1.2 Å away from it. At a charge of 0, with one unpaired electron and 40% of the atoms' spin on one P, it has 1 P at 2.08 Å and 2 Ga at 2.27 to 2.36 Å, and one P atom has moved 1.0 Å away from it. At a charge of +1, it has 1 P at 2.18 Å, 1 Ga at 2.25 Å and 1 Sb at 2.54 Å, and one Ga atom has moved 0.8 Å away from it.", "These energies put the crystal 37 meV per atom above its competing phases of other formulas, so it is taken as level with them, which narrows the chemical potentials' range or fixes them. From its element at 0 K, whatever else that would form, it costs 0.58 eV less.", "At a charge of 0 the defect can capture an electron from the conduction-band bottom, which frees 0.94 eV. The atoms then move, by 3.7 amu^½ Å in mass-weighted distance, and give 0.26 eV to phonons, so the emission peaks at 0.68 eV. Of that relaxation, 0.03 eV is the correction for the cell's size, mostly for the ions' polarisation beyond it. The motion and its forces are only those within the cell. By the forces that set off that motion, the phonons' mean energy is 25 meV, and so the Huang–Rhys factor is 10. That makes the band 0.19 eV wide at half its height in the cold, and 0.28 eV at 300 K. The two states' parabolas cross 0.45 eV up, which is the classical barrier to capture without light. Any error in HSE06's gap passes into these energies. Stiff modes rule the phonons' mean energy, so the Huang–Rhys factor is a lower bound. In our tests in GaN, this method's emission peaks were 0.15 to 0.9 eV too low.", "With the Fermi level at the valence-band top, the formation energy is 7.01 eV at a charge of −2 and 9.12 eV at −3. By these runs those charges are never stable, and in a larger cell the defect may not keep them.", "The charge 0 is stable by only 0.08 eV, which is within this method's error, so it may not be stable at all. Each charge's spin was chosen at a k-point that splits degenerate levels, and in PBEsol unless another came close there, so a higher one may be the true one. Only its likeliest places were calculated, so a lower one may have been missed. Only the nearest neighbours are listed, so longer bonds may be left out."], "on_the_method": {"known_error": "This sort of defect wasn't checked systematically, but donors' levels deeper than 0.1 eV were 0.4 eV from measured ones on average, and anion vacancies' 0.6 eV; formation energies were 0.5 eV off for Schottky and Frenkel pairs, nearly all in halides, and a like calculation of neutral oxygen vacancies was 0.8 eV off."}}, "run_times": {"this_property": ["Our DFT code, r²SCAN single point (8 atoms, 75 k-points): 10 s on 4 vCPUs (Intel Xeon Platinum 8259CL).", "Our DFT code, HSE06 single point with band energies (8 atoms, 75 k-points, bands at 3 k-points): 62 s on 16 vCPUs (Intel Xeon).", "Our DFT code, r²SCAN single point with band energies (8 atoms, 5×5×5 k-mesh, bands at 4 k-points): 13 s on 4 vCPUs (Intel Xeon Platinum 8259CL).", "Our DFT code, r²SCAN DFPT Γ-point phonons, permittivity and Born charges with their ground state (8 atoms, 147 k-points, 9×9×9 k-mesh for the density and further k-points of its own for the field's response): 66 s on 16 vCPUs (AMD EPYC).", "pydefect, finite-size charge corrections, 21 runs: 2 to 4 s each on 4 vCPUs, summing to 56 s.", "Its runs, timed or not, include those on the perfect crystal, and any on an element, but not those behind its hull of competing phases."]}}